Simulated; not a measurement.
{"series": "Core levels after adsorption of water and the alcohols, ROH, on bare hexagonal La₂O₃(0001)", "what_changes": "the group R", "about": "These values are gathered from the members' own records, and the series may have further members that aren't given here. A pair of members is compared in the methods that have both. The methods disagree on it if two put it in opposite orders, each by more than any stated margin, and it's otherwise too close to tell if one is within that margin. Signs are counted likewise. A percentage is null where the mean size is within the margin. Agreement between methods doesn't show that they're right.", "quantities": [{"quantity": "O 1s binding energy from the clean face's vacuum level, in eV", "methods_and_checks": ["Plane-wave PAW DFT in VASP 6.6.1, as the difference of total energies with and without a core hole, corrected on a surface for the hole's periodic images. Each functional takes the same structure, which r²SCAN+rVV10 in our DFT code relaxed, mostly from a learned potential's proposal. Each element's binding energies are tied to one measured line, so the functionals' agreement on their size shows little, and it's their changes between members that test them. The runs have a frozen core, and on our test molecules r²SCAN's 2p shifts of Al, Si, P and S were on average 6 to 7% larger than all-electron PySCF's, by up to 0.6 eV, and some metals' were off by as large a share or more. A small shift whose initial- and final-state parts nearly cancel can be off by a larger one. A member with unlike atoms of an element gives the sort that its note names. Unless the quantity names an element, that atom can be of another element from one member to the next, as the one that binds comes first. Outside metals each face has its own zero, its vacuum level, so a change of binding energy between faces includes that of their potentials, and spectra wouldn't show it as it stands. Members can differ in their site and coverage, and their own records have the known errors."], "members": [{"member": "MeOH", "note": "1s of O in MeOH, bonded to H and C, and to La of the surface; its own record has a doubt; its sort is unchecked against measurements. Its energy was slow to settle, as La₂O₃'s is without a hole too.", "r²SCAN": 537.06, "HSE06": 537.08, "PBEsol": 537.1}, {"member": "iPrOH", "note": "1s of O in iPrOH, bonded to H and C, and to La of the surface; its own record has a doubt; its sort is unchecked against measurements. Its energy was slow to settle, as La₂O₃'s is without a hole too.", "r²SCAN": 536.69, "HSE06": 536.71, "PBEsol": 536.72}], "agreement": {"margin": 0.1, "all methods": {"on_each_member's_sign": {"agree": 2, "disagree": 0}, "on_each_pair's_order": {"agree": 1, "disagree": 0}}, "HSE06 against r²SCAN": {"on_each_member's_sign": {"agree": 2, "disagree": 0}, "on_each_pair's_order": {"agree": 1, "disagree": 0}, "mean_difference": 0.02, "mean_absolute_difference_as_percent_of_the_mean_size": 0.0, "mean_absolute_difference_in_changes_between_members_as_percent_of_their_mean_size": 0.0}, "PBEsol against r²SCAN": {"on_each_member's_sign": {"agree": 2, "disagree": 0}, "on_each_pair's_order": {"agree": 1, "disagree": 0}, "mean_difference": 0.035, "mean_absolute_difference_as_percent_of_the_mean_size": 0.0, "mean_absolute_difference_in_changes_between_members_as_percent_of_their_mean_size": 2.7}}}, {"quantity": "shift of the named atom's line from the free molecule's, in eV", "methods_and_checks": ["Plane-wave PAW DFT in VASP 6.6.1, as the difference of total energies with and without a core hole, corrected on a surface for the hole's periodic images. Each functional takes the same structure, which r²SCAN+rVV10 in our DFT code relaxed, mostly from a learned potential's proposal. Each element's binding energies are tied to one measured line, so the functionals' agreement on their size shows little, and it's their changes between members that test them. The runs have a frozen core, and on our test molecules r²SCAN's 2p shifts of Al, Si, P and S were on average 6 to 7% larger than all-electron PySCF's, by up to 0.6 eV, and some metals' were off by as large a share or more. A small shift whose initial- and final-state parts nearly cancel can be off by a larger one. A member with unlike atoms of an element gives the sort that its note names. Unless the quantity names an element, that atom can be of another element from one member to the next, as the one that binds comes first. Outside metals each face has its own zero, its vacuum level, so a change of binding energy between faces includes that of their potentials, and spectra wouldn't show it as it stands. Members can differ in their site and coverage, and their own records have the known errors."], "members": [{"member": "MeOH", "note": "1s of O in MeOH, bonded to H and C, and to La of the surface; counted from free MeOH's O bonded to H and C; its own record has a doubt; its sort is unchecked against measurements. Its energy was slow to settle, as La₂O₃'s is without a hole too.", "r²SCAN": -2.04, "HSE06": -2.02, "PBEsol": -2.08}, {"member": "iPrOH", "note": "1s of O in iPrOH, bonded to H and C, and to La of the surface; counted from free iPrOH's O bonded to H and C; its own record has a doubt; its sort is unchecked against measurements. Its energy was slow to settle, as La₂O₃'s is without a hole too.", "r²SCAN": -1.81, "HSE06": -1.78, "PBEsol": -1.84}], "agreement": {"margin": 0.1, "all methods": {"on_each_member's_sign": {"agree": 2, "disagree": 0}, "on_each_pair's_order": {"agree": 1, "disagree": 0}}, "HSE06 against r²SCAN": {"on_each_member's_sign": {"agree": 2, "disagree": 0}, "on_each_pair's_order": {"agree": 1, "disagree": 0}, "mean_difference": 0.025, "mean_absolute_difference_as_percent_of_the_mean_size": 1.3, "mean_absolute_difference_in_changes_between_members_as_percent_of_their_mean_size": 4.3}, "PBEsol against r²SCAN": {"on_each_member's_sign": {"agree": 2, "disagree": 0}, "on_each_pair's_order": {"agree": 1, "disagree": 0}, "mean_difference": -0.035, "mean_absolute_difference_as_percent_of_the_mean_size": 1.8, "mean_absolute_difference_in_changes_between_members_as_percent_of_their_mean_size": 4.3}}}, {"quantity": "C 1s binding energy from the clean face's vacuum level, in eV", "methods_and_checks": ["Plane-wave PAW DFT in VASP 6.6.1, as the difference of total energies with and without a core hole, corrected on a surface for the hole's periodic images. Each functional takes the same structure, which r²SCAN+rVV10 in our DFT code relaxed, mostly from a learned potential's proposal. Each element's binding energies are tied to one measured line, so the functionals' agreement on their size shows little, and it's their changes between members that test them. The runs have a frozen core, and on our test molecules r²SCAN's 2p shifts of Al, Si, P and S were on average 6 to 7% larger than all-electron PySCF's, by up to 0.6 eV, and some metals' were off by as large a share or more. A small shift whose initial- and final-state parts nearly cancel can be off by a larger one. A member with unlike atoms of an element gives the sort that its note names. Unless the quantity names an element, that atom can be of another element from one member to the next, as the one that binds comes first. Outside metals each face has its own zero, its vacuum level, so a change of binding energy between faces includes that of their potentials, and spectra wouldn't show it as it stands. Members can differ in their site and coverage, and their own records have the known errors."], "members": [{"member": "MeOH", "note": "1s of C in MeOH, bonded to 3 H and O; its own record has a doubt; its sort is unchecked against measurements. Its energy was slow to settle, as La₂O₃'s is without a hole too.", "r²SCAN": 291.14, "HSE06": 291.2, "PBEsol": 291.04}, {"member": "iPrOH", "note": "1s of C in iPrOH, bonded to H, O and 2 C; its own record has a doubt; its sort is unchecked against measurements. Its energy was slow to settle, as La₂O₃'s is without a hole too.", "r²SCAN": 291.11, "HSE06": 291.2, "PBEsol": 291.09}], "agreement": {"margin": 0.1, "all methods": {"on_each_member's_sign": {"agree": 2, "disagree": 0}, "on_each_pair's_order": {"agree": 0, "disagree": 0, "too_close_to_tell": 1}}, "HSE06 against r²SCAN": {"on_each_member's_sign": {"agree": 2, "disagree": 0}, "on_each_pair's_order": {"agree": 0, "disagree": 0, "too_close_to_tell": 1}, "mean_difference": 0.075, "mean_absolute_difference_as_percent_of_the_mean_size": 0.0, "mean_absolute_difference_in_changes_between_members_as_percent_of_their_mean_size": null}, "PBEsol against r²SCAN": {"on_each_member's_sign": {"agree": 2, "disagree": 0}, "on_each_pair's_order": {"agree": 0, "disagree": 0, "too_close_to_tell": 1}, "mean_difference": -0.06, "mean_absolute_difference_as_percent_of_the_mean_size": 0.0, "mean_absolute_difference_in_changes_between_members_as_percent_of_their_mean_size": null}}}]}